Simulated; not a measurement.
{"formula": "La3Ag2In", "space_group": "P-3m1", "property": "orbital make-up of the electronic states", "method": {"name": "r²SCAN, with Löwdin's projections of the states", "program": "our DFT code", "known_error": "In our tests on 61 crystals, our DFT code and VASP agreed within 0.05 eV on a centre and 1 point on a share nine times in ten, but another choice of orbitals often changes a share by 10 to 60% of itself, and typically moves a centre by 0.1 eV, or by 0.3 for an early metal's d and 0.7 for a metal's p."}, "notes": ["Our DFT code projects the states on free atoms' orbitals, made orthogonal by Löwdin's method, and our own script averages over energy, so counts and shares are approximate.", "A shell's centre is the mean energy of the middle 80% of its filled states, over all its element's atoms, and its marks are the means around their 10% and 90% points. Its count includes its share of the bonds, so a formally empty shell has one too.", "Energies are from the Fermi level, and states are counted down to −12 eV, or −17 for La 5d, In 5s and In 5p. A shell may have gaps between its marks, so its centre is a mean and needn't be a level. Weight in a distant band can pull a mark far out, and the centre too.", "Densities of states are of both spins, and are converged to about 5%, except beside narrow peaks and in dips. Those at the Fermi level are averaged over about 0.1 eV, so beside a steep edge they take in its tail.", "The rest of the states lies in shells that aren't named, such as most elements' outer s, or in no orbital, as between the atoms. Most metals' empty p shells aren't projected on, so their neighbours' counts and shares take in part of that weight.", "The d shell of La is wide enough to take in part of the neighbours' states, so its weight in the filled states and at the Fermi level can be too high.", "The f shell of La is empty in the free atom, so its count is mixed in from other states, and its weight in the filled states and at the Fermi level depends much on the projection.", "These states are calculated without spin–orbit coupling, which would split In 5p."], "caution": "The crystal's structure or ground state is in some doubt; see the notes after the results.", "values": {"filled_shells": {"La 5d": {"electrons_per_atom": 2.2, "centre_eV": -1.73, "lower_mark_eV": -4.9, "upper_mark_eV": -0.2}, "La 4f": {"electrons_per_atom": 0.1, "centre_eV": -1.31, "lower_mark_eV": -4.8, "upper_mark_eV": -0.2}, "Ag 4d": {"electrons_per_atom": 9.7, "centre_eV": -4.96, "lower_mark_eV": -5.3, "upper_mark_eV": -4.7}, "In 5s": {"electrons_per_atom": 1.2, "centre_eV": -5.39, "lower_mark_eV": -6.0, "upper_mark_eV": -3.6}, "In 5p": {"electrons_per_atom": 2.3, "centre_eV": -1.32, "lower_mark_eV": -3.3, "upper_mark_eV": -0.4}}, "states_at_the_fermi_level_per_eV_per_atom": 0.81, "mean_states_per_eV_per_atom_in_ranges_from_the_fermi_level": {"−1.5 to 0 eV": 0.75, "−0.3 to 0 eV": 0.72, "0 to 0.3 eV": 1.14, "0 to 1.5 eV": 1.35}, "shares_at_the_fermi_level_percent": {"La 5d": 71, "In 5p": 8, "La 4f": 6, "Ag 4d": 3, "In 5s": 1, "the rest": 11}, "states_at_the_fermi_level_per_eV_per_atom_of_its_element": {"La 5d": 1.14, "La 4f": 0.099, "Ag 4d": 0.076, "In 5s": 0.036, "In 5p": 0.41}}, "structure": {"cell": {"a": 5.474, "c": 13.419}, "sites": [["La", "2c", 0, 0, 0.2422], ["La", "2d", "1/3", "2/3", 0.0741], ["La", "2d", "1/3", "2/3", 0.5808], ["Ag", "1a", 0, 0, 0], ["Ag", "1b", 0, 0, 0.5], ["Ag", "2d", "1/3", "2/3", 0.8274], ["In", "2d", "1/3", "2/3", 0.3279]], "relaxed_in": "r²SCAN", "starting_structure": "a calculated one from the Alexandria database"}, "ground_state": {"method": "r²SCAN", "program": "our DFT code", "energy_above_hull_meV_per_atom": 16, "magnetic_order": "ferromagnetic", "kind_of_order_is_decided_in_this_method": false}, "notes_on_the_results": {"notes": ["Within 1.5 eV of the Fermi level the density of states, per eV and atom and averaged over about 0.1 eV, is highest (3.83) at the upper end of that range. Within 1.5 eV of the Fermi level it is lowest (0.50) at the lower end of that range.", "The remaining notes are on the crystal's structure and ground state.", "The magnetic order is undecided, since the lowest states are too close to rank with confidence. DFT often gives a metal weak moments that the real one lacks, so this one's may not be real."]}, "run_times": {"this_property": ["Our DFT code, r²SCAN single point with density of states (12 atoms, 192 k-points, 980-point k-mesh for the density of states, spin-polarised): 42 s on 16 vCPUs (AMD EPYC)."]}}